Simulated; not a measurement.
{"material": "amorphous SiO₂/largely crystalline HfO₂ with an oxide layer of 50% Bi and 50% Ca", "family": "dipole layers between amorphous silica and largely crystalline hafnia", "design": {"dopant": "Ca", "codopant": "Bi", "share": 50}, "added_cations_1e14_per_cm2": {"Bi": 3.63, "Ca": 3.63}, "method": "Learned potentials made this structure. NEP89 quenched the two films, and PET-MAD relaxed them, and then, with every mass set to 25 u, melted the middle of the stack at 5000 K, held it at 3200 K for 4.5 ps, cooled it to 1400 K in 9 ps and then to 100 K, and relaxed it. r²SCAN at 500 eV (PAW, Γ point, dipole correction) then relaxed it for up to 12 steps, towards 0.12 eV/Å. Atoms tagged 0 stayed where the potentials put them, and those tagged 2 moved as one body. The undoped stacks' and crystalline oxides' values were calculated beforehand in the DFT code, with the same PAW files. A threshold shift is the vacuum step of a blank, which is the same stack with a layer of HfO₂, less this stack's.", "check_against_measurements": "This method missed its check: for six elements, differences between mean shifts were 0.32 V off, where 0.25 was allowed and predicting no change gives 0.44. That supports a large change's direction, and not its size. The other quantities are unchecked. No measured shift was compared for Bi. No measured shift was compared for Ca.", "limits": "There is no silicon channel, gate metal or fixed charge, and the layer was put at the interface by hand. The potentials have no explicit long-range electrostatics. PET-MAD's energies favour large dipoles more than r²SCAN's do, so it probably exaggerates differences between layers. The slab's free faces can set its gap. The melt's height is fixed by an assumed volume for each oxide, which the added thickness mostly repeats.", "note": "This is one small glass. Its step scatters from glass to glass by 0.6 to 1.2 V, depending on the layer, so only the mean of many is a prediction. A state's shares are as the DFT code divides it among the atoms, and another division would give other shares.", "zero_of_the_shifts": "The blank only adds HfO₂ to HfO₂, which should shift nothing, yet its vacuum step lies 0.26 ± 0.05 V from that of the stack with no layer, for an unknown cause. So the zero of these shifts is unsure by about that much, and those from the blank were mostly more negative than the measured ones.", "threshold_shift_of_all_cells_V": {"mean": -0.897, "standard_error": 0.081, "cells": 127, "mean_from_the_stack_with_no_layer": -0.626}, "r2SCAN": {"vacuum_step_hafnia_less_silica_eV": -0.713, "slab_gap_eV": 2.969, "highest_filled_state_shares": {"O": 0.94, "Si": 0.0, "Hf": 0.05, "Bi": 0.01, "Ca": 0.0}, "lowest_empty_state_shares": {"O": 0.41, "Si": 0.01, "Hf": 0.04, "Bi": 0.41, "Ca": 0.13}, "threshold_shift_V": -0.837, "largest_force_left_eV_per_angstrom": 0.075, "dopants": {"Bi": {"effective_coordination_number": 3.63, "oxygen_bond_angstrom": 2.182, "share_of_its_oxygens_on_Si": 0.67, "share_of_its_oxygens_on_Hf": 0.47}, "Ca": {"effective_coordination_number": 4.38, "oxygen_bond_angstrom": 2.341, "share_of_its_oxygens_on_Si": 0.62, "share_of_its_oxygens_on_Hf": 0.38}}, "Si_O_Si_bridges": 40, "oxygens_on_one_Si": 16, "O_O_bonds": 0}, "structure_from_the_learned_potentials": {"cell_angstrom": [10.5, 10.5, 29.0], "elements": "O O Si O O O O O O O Si O O O Si Si O O Si Si O O Si Si O O Si O Si Si O Si Si Si Si Si O Si Si O Si O Si O O O O O Si O O O O O O Si O O O O O O O Si O O Si O O O O O Hf O O Hf O O O O O Hf Hf Hf O Hf O O O O Hf O O O Hf O O Hf Hf O O O O O O O Hf O O O Hf Hf Hf O O O O O O O O Hf O O O Hf Hf Hf O Hf O Hf O O Hf O O O O Hf Hf Hf O O O O O Bi O O O Bi Ca Ca O Bi O O O Bi Ca Ca", "tags": "010111010010110100001001011111000111000000000101000011110111110111111000211212212211112222212211112211211212211121122121221121121222211211221221111111111111111111", "positions_angstrom": [[8.918, 8.432, 8.262], [3.188, 0.499, 11.916], [9.775, 1.052, 7.028], [7.876, 10.03, 10.064], [10.257, 8.51, 10.396], [5.561, 0.722, 10.93], [4.837, 8.443, 7.86], [1.667, 8.836, 12.113], [6.283, 1.078, 8.476], [0.777, 1.049, 6.441], [5.017, 0.285, 15.038], [5.702, 6.305, 5.432], [0.675, 0.456, 10.969], [4.621, 6.466, 9.811], [7.134, 6.383, 6.304], [1.625, 10.464, 12.169], [3.78, 4.45, 5.177], [2.109, 9.531, 5.316], [1.842, 8.138, 6.158], [5.511, 2.351, 7.83], [3.009, 7.488, 18.753], [2.535, 3.349, 7.13], [4.111, 5.93, 5.827], [8.718, 3.43, 10.333], [6.579, 3.515, 7.608], [1.011, 0.519, 13.551], [0.394, 1.534, 9.836], [3.376, 5.501, 11.921], [10.29, 6.346, 15.582], [8.707, 8.58, 9.87], [4.159, 5.885, 7.451], [8.142, 3.76, 7.33], [2.794, 3.078, 8.7], [4.338, 5.205, 13.241], [3.124, 5.817, 10.356], [0.914, 7.707, 11.194], [8.94, 2.442, 6.729], [2.239, 0.499, 6.014], [9.228, 8.556, 6.672], [8.087, 7.658, 5.902], [5.133, 6.892, 8.295], [8.111, 5.044, 6.304], [3.501, 2.99, 5.866], [4.367, 2.756, 8.899], [4.866, 2.257, 6.356], [10.205, 2.812, 10.509], [2.849, 6.98, 5.509], [4.534, 6.707, 13.908], [3.508, 9.333, 8.19], [3.264, 0.193, 7.295], [6.653, 6.576, 7.846], [2.259, 8.384, 7.726], [7.902, 7.481, 10.723], [2.04, 7.006, 10.225], [0.314, 6.484, 12.058], [4.335, 10.089, 11.125], [0.204, 7.961, 6.214], [2.646, 4.48, 9.569], [7.624, 2.197, 10.456], [5.104, 9.17, 15.168], [4.908, 8.843, 11.854], [5.729, 4.703, 12.602], [8.663, 4.085, 8.84], [6.912, 0.818, 9.967], [3.582, 9.779, 9.711], [8.481, 4.464, 11.509], [5.342, 7.51, 15.101], [1.834, 1.948, 9.246], [3.791, 4.0, 14.154], [9.102, 10.183, 6.419], [2.8, 1.732, 5.083], [9.939, 0.973, 8.648], [10.362, 8.005, 23.49], [6.668, 10.494, 18.312], [8.46, 2.606, 19.908], [6.861, 2.757, 23.492], [1.657, 5.125, 20.169], [1.614, 4.05, 23.864], [3.362, 1.282, 22.103], [8.634, 5.084, 20.278], [10.36, 9.256, 21.906], [3.362, 2.756, 23.49], [5.073, 1.2, 18.633], [10.277, 9.209, 19.541], [10.312, 4.695, 18.212], [8.647, 6.416, 18.741], [8.612, 1.611, 23.917], [3.362, 6.533, 22.105], [6.863, 6.532, 22.104], [8.61, 9.3, 23.864], [8.612, 5.42, 22.392], [8.641, 0.004, 20.263], [10.362, 6.534, 22.101], [1.61, 1.609, 23.915], [1.736, 1.104, 18.452], [3.533, 0.724, 14.625], [3.426, 2.418, 18.175], [10.321, 3.527, 19.845], [3.362, 8.006, 23.491], [5.111, 1.61, 23.916], [10.315, 1.947, 18.385], [8.507, 1.709, 16.316], [10.361, 1.283, 22.104], [6.702, 2.548, 18.072], [8.577, 7.878, 20.122], [5.112, 6.86, 23.916], [5.16, 6.488, 18.436], [6.861, 9.255, 21.908], [10.361, 4.007, 21.91], [1.635, 10.229, 20.241], [6.995, 9.058, 19.709], [8.397, 1.128, 18.417], [6.863, 8.005, 23.491], [5.239, 7.96, 19.835], [6.859, 5.234, 18.347], [5.107, 4.051, 23.865], [8.608, 4.052, 23.866], [3.523, 10.385, 18.254], [6.862, 1.283, 22.104], [5.117, 2.647, 20.081], [8.614, 6.859, 23.917], [5.112, 0.17, 22.391], [9.091, 6.636, 16.728], [1.659, 2.564, 19.991], [3.361, 4.006, 21.906], [3.374, 3.783, 19.789], [6.806, 3.832, 19.799], [1.61, 0.17, 22.389], [5.04, 5.197, 20.201], [5.111, 5.42, 22.392], [5.111, 9.3, 23.865], [8.61, 0.171, 22.391], [6.861, 4.005, 21.908], [5.091, 10.436, 20.294], [3.486, 9.116, 19.808], [1.61, 9.3, 23.862], [3.426, 4.984, 18.072], [10.067, 7.755, 14.785], [3.362, 9.254, 21.907], [10.362, 2.756, 23.492], [1.616, 6.108, 18.328], [1.611, 5.42, 22.392], [1.61, 6.86, 23.916], [6.095, 1.125, 14.122], [1.213, 6.027, 16.31], [4.864, 6.888, 16.496], [0.142, 7.325, 18.917], [1.751, 10.35, 15.391], [0.908, 9.899, 17.906], [1.546, 1.77, 16.332], [5.287, 1.157, 16.438], [6.747, 2.62, 15.818], [3.18, 3.456, 16.186], [5.981, 7.01, 11.71], [6.914, 7.348, 14.741], [8.932, 6.076, 12.764], [9.842, 5.026, 14.72], [8.966, 9.639, 18.032], [7.032, 7.692, 18.07], [8.276, 8.533, 16.034], [10.238, 3.197, 16.325], [4.95, 2.417, 12.577]]}, "structure_after_r2SCAN": {"cell_angstrom": [10.5, 10.5, 29.0], "elements": "O O Si O O O O O O O Si O O O Si Si O O Si Si O O Si Si O O Si O Si Si O Si Si Si Si Si O Si Si O Si O Si O O O O O Si O O O O O O Si O O O O O O O Si O O Si O O O O O Hf O O Hf O O O O O Hf Hf Hf O Hf O O O O Hf O O O Hf O O Hf Hf O O O O O O O Hf O O O Hf Hf Hf O O O O O O O O Hf O O O Hf Hf Hf O Hf O Hf O O Hf O O O O Hf Hf Hf O O O O O Bi O O O Bi Ca Ca O Bi O O O Bi Ca Ca", "tags": "010111010010110100001001011111000111000000000101000011110111110111111000211212212211112222212211112211211212211121122121221121121222211211221221111111111111111111", "positions_angstrom": [[8.918, 8.432, 8.262], [3.194, 0.492, 11.885], [9.775, 1.052, 7.028], [7.893, 10.034, 10.052], [10.241, 8.503, 10.409], [5.567, 0.683, 10.91], [4.837, 8.443, 7.86], [1.691, 8.818, 12.075], [6.283, 1.078, 8.476], [0.777, 1.049, 6.441], [5.087, 0.137, 14.936], [5.702, 6.305, 5.432], [0.679, 0.441, 10.95], [4.613, 6.462, 9.806], [7.134, 6.383, 6.304], [1.637, 10.445, 12.138], [3.78, 4.45, 5.177], [2.109, 9.531, 5.316], [1.842, 8.138, 6.158], [5.511, 2.351, 7.83], [3.113, 7.28, 18.684], [2.535, 3.349, 7.13], [4.111, 5.93, 5.827], [8.715, 3.424, 10.333], [6.579, 3.515, 7.608], [1.019, 0.467, 13.529], [0.397, 1.53, 9.832], [3.288, 5.492, 11.886], [10.394, 6.22, 15.482], [8.699, 8.575, 9.867], [4.159, 5.885, 7.451], [8.142, 3.76, 7.33], [2.794, 3.078, 8.7], [4.294, 5.133, 13.143], [3.102, 5.825, 10.32], [0.924, 7.695, 11.161], [8.94, 2.442, 6.729], [2.239, 0.499, 6.014], [9.228, 8.556, 6.672], [8.087, 7.658, 5.902], [5.133, 6.892, 8.295], [8.111, 5.044, 6.304], [3.501, 2.99, 5.866], [4.367, 2.756, 8.899], [4.866, 2.257, 6.356], [10.2, 2.801, 10.507], [2.849, 6.98, 5.509], [4.515, 6.616, 13.845], [3.508, 9.333, 8.19], [3.264, 0.193, 7.295], [6.653, 6.576, 7.846], [2.259, 8.384, 7.726], [7.872, 7.481, 10.689], [2.035, 7.025, 10.155], [0.362, 6.447, 12.007], [4.339, 10.059, 11.12], [0.204, 7.961, 6.214], [2.629, 4.488, 9.533], [7.615, 2.193, 10.452], [5.245, 9.029, 15.095], [4.902, 8.818, 11.865], [5.659, 4.651, 12.442], [8.663, 4.085, 8.84], [6.918, 0.81, 9.96], [3.58, 9.758, 9.712], [8.48, 4.441, 11.521], [5.397, 7.364, 15.014], [1.841, 1.946, 9.251], [3.792, 3.891, 14.039], [9.102, 10.183, 6.419], [2.8, 1.732, 5.083], [9.939, 0.973, 8.648], [10.475, 7.792, 23.371], [6.792, 10.31, 18.189], [8.56, 2.403, 19.792], [6.975, 2.544, 23.373], [1.757, 4.923, 20.048], [1.728, 3.838, 23.745], [3.475, 1.069, 21.983], [8.755, 4.876, 20.158], [10.473, 9.044, 21.787], [3.475, 2.543, 23.371], [5.184, 1.001, 18.518], [10.395, 9.016, 19.416], [10.414, 4.513, 18.094], [8.766, 6.217, 18.631], [8.725, 1.399, 23.797], [3.475, 6.32, 21.985], [6.976, 6.319, 21.985], [8.723, 9.088, 23.745], [8.725, 5.207, 22.272], [8.763, -0.198, 20.125], [10.476, 6.322, 21.981], [1.724, 1.397, 23.795], [1.845, 0.934, 18.348], [3.582, 0.52, 14.565], [3.535, 2.226, 18.078], [10.423, 3.337, 19.729], [3.475, 7.793, 23.372], [5.224, 1.397, 23.797], [10.423, 1.777, 18.265], [8.625, 1.551, 16.189], [10.474, 1.07, 21.984], [6.809, 2.369, 17.945], [8.68, 7.683, 19.99], [5.226, 6.647, 23.797], [5.245, 6.293, 18.335], [6.974, 9.043, 21.788], [10.474, 3.794, 21.791], [1.745, 10.028, 20.122], [7.102, 8.874, 19.594], [8.517, 0.952, 18.288], [6.976, 7.792, 23.372], [5.356, 7.772, 19.697], [6.96, 5.06, 18.247], [5.221, 3.838, 23.746], [8.721, 3.839, 23.747], [3.634, 10.192, 18.141], [6.975, 1.07, 21.985], [5.233, 2.448, 19.969], [8.727, 6.647, 23.797], [5.225, -0.043, 22.272], [9.175, 6.452, 16.616], [1.765, 2.367, 19.893], [3.475, 3.793, 21.787], [3.484, 3.584, 19.68], [6.913, 3.633, 19.684], [1.724, -0.043, 22.27], [5.138, 4.996, 20.084], [5.225, 5.207, 22.273], [5.224, 9.087, 23.745], [8.723, -0.042, 22.272], [6.974, 3.792, 21.789], [5.208, 10.234, 20.171], [3.592, 8.927, 19.69], [1.723, 9.088, 23.743], [3.532, 4.788, 17.95], [10.165, 7.641, 14.721], [3.475, 9.042, 21.788], [10.475, 2.543, 23.373], [1.722, 5.914, 18.223], [1.724, 5.208, 22.273], [1.724, 6.647, 23.797], [6.124, 1.015, 14.007], [1.305, 5.862, 16.205], [4.93, 6.744, 16.414], [0.257, 7.141, 18.795], [1.784, 10.155, 15.311], [1.03, 9.719, 17.789], [1.645, 1.584, 16.261], [5.378, 1.007, 16.333], [6.852, 2.46, 15.71], [3.296, 3.252, 16.08], [5.996, 6.975, 11.714], [6.952, 7.136, 14.631], [8.997, 6.052, 12.758], [9.934, 4.928, 14.581], [9.1, 9.462, 17.881], [7.16, 7.526, 17.924], [8.291, 8.357, 16.0], [10.352, 3.036, 16.177], [4.983, 2.38, 12.498]]}, "run_times": ["melt and quench of 2 cells with the learned potential PET-MAD, 64 runs (162 atoms): 3,067 to 6,773 s each on 4 vCPUs (AMD EPYC, Intel Xeon).", "r²SCAN relaxation, 128 runs (162 atoms): 112 to 903 s each on 16 vCPUs (AMD EPYC, Intel Xeon).", "HSE06 single point, 4 runs (162 atoms): 463 to 796 s each on 16 vCPUs (AMD EPYC)."]}